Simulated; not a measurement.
{"material": "Fe on β-Ga₂O₃(100)", "family": "contacts to zinc oxide and gallium oxide", "design": {"semiconductor": "beta-Ga2O3", "face": "(100)", "contact": "Fe"}, "name": "Fe on β-Ga₂O₃(100)", "semiconductor": "beta-Ga2O3", "semiconductor_face": "(100)", "contact": "Fe", "contact_structure": "bcc", "contact_space_group": "Im-3m", "spin": "collinear, started from parallel moments", "terminating_element": null, "segregated_element": null, "method": "Periodic cells of alternating semiconductor and contact, each with two interfaces and its own orientation of the contact, which takes the strain. The learned potential PET-MAD chose each cell's endings and arrangement. The DFT code then relaxed all but the semiconductor's middle in r²SCAN (PAW, 480 eV). That build's own runs of the bulk crystals set its energies and levels against tables of the crystals' lattices, energies of formation and HSE06 band edges. Those tables and the comparison with measurements were made beforehand, with older builds of the DFT code. A barrier joins r²SCAN's Fermi level to the bulk's HSE06 band edges through the electrostatic potential in that middle. It and the interface energy are means of the cell's two interfaces. The interface energy is against the bulk semiconductor and the strained contact, whose strain energy is r²SCAN's, at the chemical potentials given, which are in the middle of any range that is left free, and against the pure element for any added atoms. What any stress in that crystal adds to their difference is taken out. The comparison with measurements doesn't test that strain energy. The interface energy with no reservoir has each cell at the potentials that favour it least, of those that the two crystals allow. A relaxation has settled once its forces are under 0.12 eV/Å and the next step promises under 0.03 eV, or once they are under 0.35 eV/Å and two steps have gained under 0.03 eV.", "check_against_measurements": {"summary": "This method failed its comparison with measurements on such contacts. Against published electron barriers of 28 contacts on ZnO and β-Ga₂O₃, it was 0.57 eV off (root mean square), and 0.28 eV too low on average. The difference between two contacts was 0.75 eV off, which is worse than the 0.25 eV of predicting none, as it makes barriers vary with the metal far more than measured ones do. Compounds and interface energies are unchecked. That comparison came before the search was made to favour stoichiometric faces, and a rerun of most of its cases was still worse than predicting none. The calculated gaps of ZnO and β-Ga₂O₃ are only 2.50 and 4.19 eV, against a measured 3.35 (as quoted in Allen's thesis, University of Canterbury, 2008) and 4.88 (as quoted by Mock et al., Physical Review B 96, 245205, 2017), so hole barriers are probably too low. So these values are this method's, and aren't known to be a real contact's.", "properties": {}}, "notes": ["with one cell, the barrier is that of the arrangement found, and another search could give a different one", "every interface is clean and at 0 K; the search lets the outer 3 to 4 Å of each crystal mix, which for a reactive metal can take up most or all of the contact, as that may be only 11 Å thick", "the search is short and can miss the lowest arrangement, and the barriers have no image lowering or band bending", "the k-mesh is shifted to leave out the zone's centre, so states at a band's very edge aren't sampled; a negative barrier means that the Fermi level lies in the band, and its size is rough", "in choosing the cells, any more or less O than a stoichiometric face has was priced at whichever end of the semiconductor's range of chemical potentials favours it least"], "caution": "Some of these results are doubtful; see the notes after them.", "electron_barrier_eV": 0.06, "hole_barrier_eV": 4.13, "hse06_band_gap_eV": 4.19, "interface_energy_J_per_m2": 1.44, "interface_energy_with_no_reservoir_J_per_m2": 1.83, "values_are": "means over the cells", "cells_without_a_result": 0, "barrier_standard_error_eV": 0.27, "barrier_standard_error_is": "from the 0.27 eV by which such a contact's cells usually scatter", "chemical_potentials_against_the_elements_eV": {"Ga": -2.61, "O": -1.74, "Fe": 0.0}, "cells": [{"contact_face": "(100)", "contact_strains_percent": [6.0, 1.4], "area_angstrom2": 35.3, "formula": "Fe43Ga36O55", "electron_barrier_eV": 0.06, "hole_barrier_eV": 4.13, "interface_energy_J_per_m2": 1.44, "rough_electron_barriers_at_the_semiconductors_upper_and_lower_faces_from_the_field_in_its_middle_eV": [-0.18, 0.3], "k_mesh": [6, 4, 1], "largest_force_eV_per_angstrom": 0.079, "relaxation_settled": true, "thickest_mixed_layer_angstrom": 0.0, "contact_atoms": 43, "contact_atoms_over_3.6_angstrom_from_the_semiconductors": 28, "structure_from_the_learned_potential": {"lattice_angstrom": [[0.0, 5.808, 0.0], [-6.077, 0.0, 0.0], [0.054, 0.135, 39.785]], "species": ["Fe", "Fe", "Fe", "Fe", "Fe", "Fe", "Fe", "Fe", "Fe", "Fe", "Fe", "Fe", "Ga", "Ga", "Fe", "O", "O", "O", "O", "O", "O", "O", "O", "Ga", "Ga", "Ga", "Ga", "O", "O", "O", "O", "Ga", "Ga", "Ga", "Ga", "O", "O", "O", "O", "O", "O", "O", "O", "Ga", "Ga", "Ga", "Ga", "O", "O", "O", "O", "Ga", "Ga", "Ga", "Ga", "O", "O", "O", "O", "O", "O", "O", "O", "Ga", "Ga", "Ga", "Ga", "O", "O", "O", "O", "Ga", "Ga", "Ga", "Ga", "O", "O", "O", "O", "O", "O", "O", "O", "Ga", "Ga", "Ga", "Ga", "O", "O", "O", "O", "Ga", "Ga", "Ga", "Ga", "O", "O", "O", "O", "O", "O", "O", "Fe", "Ga", "Fe", "Ga", "Fe", "Fe", "Fe", "Fe", "Fe", "Fe", "Fe", "Fe", "Fe", "Fe", "Fe", "Fe", "Fe", "Fe", "Fe", "Fe", "Fe", "Fe", "Fe", "Fe", "Fe", "Fe", "Fe", "Fe", "Fe", "Fe", "Fe", "Fe"], "cartesian_positions_angstrom": [[-2.756, 0.09, -16.961], [-0.242, 5.411, -16.944], [-3.207, 2.437, -16.916], [-5.83, 2.992, -16.913], [-4.286, 4.451, -15.784], [-4.723, 0.982, -15.713], [-1.78, 3.946, -15.737], [-1.245, 1.525, -15.693], [-0.163, 5.246, -14.676], [-2.645, 5.78, -14.656], [-3.466, 2.62, -14.583], [-5.641, 2.976, -14.563], [-4.557, 0.916, -13.1], [-1.496, 1.524, -13.01], [-1.557, 4.434, -12.929], [-2.802, 3.005, -12.832], [-0.175, 0.067, -12.854], [-0.254, 3.03, -12.82], [-2.855, 0.048, -12.763], [-4.563, 1.538, -11.182], [-1.506, 1.662, -10.987], [-1.521, 4.284, -10.942], [-4.558, 4.197, -10.895], [-3.077, 2.982, -10.845], [-6.045, 2.998, -10.831], [-4.555, 0.012, -10.031], [-1.518, 0.084, -9.988], [-3.048, 0.09, -9.005], [-6.063, 0.085, -9.004], [-3.044, 2.872, -8.932], [-6.072, 2.873, -8.924], [-1.521, 2.92, -7.869], [-4.556, 2.925, -7.856], [-6.074, 5.751, -7.038], [-3.04, 5.752, -7.038], [-1.52, 4.544, -7.039], [-4.556, 4.544, -7.02], [-1.519, 1.342, -6.899], [-4.556, 1.345, -6.89], [-3.036, 0.15, -5.068], [-0.002, 0.149, -5.069], [-3.038, 2.77, -4.931], [0.0, 2.77, -4.931], [-1.519, 1.561, -4.864], [-4.557, 1.561, -4.864], [-3.038, 4.38, -4.054], [0.0, 4.38, -4.054], [-1.519, 4.423, -3.02], [-4.557, 4.423, -3.02], [-1.519, 1.426, -2.931], [-4.557, 1.426, -2.931], [0.0, 1.469, -1.897], [-3.038, 1.469, -1.897], [-1.519, 4.288, -1.087], [-4.557, 4.288, -1.087], [0.0, 3.079, -1.02], [-3.038, 3.079, -1.02], [0.0, 5.69, -0.913], [-3.038, 5.69, -0.913], [-1.519, 4.504, 0.913], [-4.557, 4.504, 0.913], [-1.519, 1.308, 1.02], [-4.557, 1.308, 1.02], [0.0, 0.099, 1.087], [-3.038, 0.099, 1.087], [-1.519, 2.918, 1.897], [-4.557, 2.918, 1.897], [0.0, 2.961, 2.931], [-3.038, 2.961, 2.931], [0.0, 5.772, 3.02], [-3.038, 5.772, 3.02], [-4.557, 0.006, 4.054], [-1.519, 0.006, 4.054], [0.0, 2.826, 4.864], [-3.038, 2.826, 4.864], [-4.557, 1.616, 4.931], [-1.519, 1.616, 4.931], [-4.553, 4.237, 5.085], [-1.523, 4.238, 5.088], [0.002, 3.045, 6.913], [-3.04, 3.045, 6.931], [-6.07, 5.654, 7.031], [-3.044, 5.641, 7.077], [-1.512, 4.446, 7.041], [-4.563, 4.438, 7.042], [0.002, 1.464, 7.856], [-3.045, 1.465, 7.876], [-1.512, 1.492, 8.936], [-4.57, 1.498, 8.964], [-1.486, 4.328, 9.019], [-4.581, 4.298, 9.036], [-3.029, 4.346, 9.981], [0.001, 4.35, 10.077], [-1.526, 1.419, 10.823], [-4.575, 1.429, 10.853], [-3.067, 0.106, 10.97], [-2.952, 2.798, 11.029], [-0.03, 0.144, 11.059], [-0.026, 2.784, 11.148], [-4.297, 1.638, 12.76], [-1.708, 1.083, 12.826], [-4.785, 4.644, 12.884], [-3.184, 5.762, 13.034], [-2.911, 2.932, 13.081], [-0.262, 5.739, 13.165], [-5.998, 3.176, 13.196], [-1.674, 4.228, 14.489], [-4.77, 1.117, 14.586], [-1.13, 1.636, 14.588], [-4.122, 4.502, 14.696], [-2.726, 0.233, 15.68], [-0.159, 5.524, 15.695], [-3.192, 2.603, 15.739], [-5.742, 3.102, 15.737], [-1.666, 4.056, 16.876], [-4.708, 1.162, 16.907], [-1.2, 1.662, 16.911], [-4.262, 4.594, 16.943], [-2.711, 6.017, 18.078], [-6.248, 5.524, 18.102], [-3.175, 2.603, 18.079], [-5.768, 3.123, 18.081], [-4.221, 4.554, 19.301], [-1.683, 4.066, 19.284], [-4.718, 1.16, 19.296], [-1.194, 1.661, 19.304], [-5.743, 3.105, 20.48], [-3.209, 2.621, 20.482], [-6.226, 5.507, 20.466], [-2.712, 6.014, 20.458], [-1.192, 1.669, 21.685], [-4.717, 1.161, 21.696], [-1.67, 4.054, 21.684], [-4.238, 4.563, 21.68]]}, "structure_relaxed_in_r2scan": {"lattice_angstrom": [[0.0, 5.808, 0.0], [-6.077, 0.0, 0.0], [-0.02, -0.063, 41.84]], "species": ["Fe", "Fe", "Fe", "Fe", "Fe", "Fe", "Fe", "Fe", "Fe", "Fe", "Fe", "Fe", "Ga", "Ga", "Fe", "O", "O", "O", "O", "O", "O", "O", "O", "Ga", "Ga", "Ga", "Ga", "O", "O", "O", "O", "Ga", "Ga", "Ga", "Ga", "O", "O", "O", "O", "O", "O", "O", "O", "Ga", "Ga", "Ga", "Ga", "O", "O", "O", "O", "Ga", "Ga", "Ga", "Ga", "O", "O", "O", "O", "O", "O", "O", "O", "Ga", "Ga", "Ga", "Ga", "O", "O", "O", "O", "Ga", "Ga", "Ga", "Ga", "O", "O", "O", "O", "O", "O", "O", "O", "Ga", "Ga", "Ga", "Ga", "O", "O", "O", "O", "Ga", "Ga", "Ga", "Ga", "O", "O", "O", "O", "O", "O", "O", "Fe", "Ga", "Fe", "Ga", "Fe", "Fe", "Fe", "Fe", "Fe", "Fe", "Fe", "Fe", "Fe", "Fe", "Fe", "Fe", "Fe", "Fe", "Fe", "Fe", "Fe", "Fe", "Fe", "Fe", "Fe", "Fe", "Fe", "Fe", "Fe", "Fe", "Fe", "Fe"], "cartesian_positions_angstrom": [[-3.036, 0.019, -17.54], [-0.007, 5.831, -17.541], [-3.037, 2.893, -17.522], [-6.082, 2.886, -17.521], [-4.561, 4.37, -16.208], [-4.556, 1.456, -16.063], [-1.516, 4.34, -16.195], [-1.526, 1.469, -16.095], [-0.01, 5.763, -14.882], [-3.029, 5.755, -14.881], [-3.112, 2.988, -14.806], [-6.004, 2.984, -14.805], [-4.558, 1.263, -13.053], [-1.52, 1.444, -12.936], [-1.518, 4.394, -13.236], [-2.92, 2.843, -12.812], [-0.101, 0.122, -12.902], [-0.117, 2.843, -12.81], [-2.939, 0.124, -12.903], [-4.558, 1.578, -11.072], [-1.518, 1.635, -10.926], [-1.518, 4.261, -10.914], [-4.557, 4.202, -10.852], [-3.052, 3.016, -10.839], [-6.061, 3.017, -10.838], [-4.557, 0.02, -10.025], [-1.518, 0.043, -9.978], [-3.05, 0.067, -8.967], [-6.064, 0.069, -8.967], [-3.04, 2.885, -8.893], [-6.075, 2.883, -8.892], [-1.52, 2.917, -7.862], [-4.557, 2.928, -7.857], [-6.074, 5.74, -7.038], [-3.041, 5.74, -7.038], [-1.52, 4.53, -6.98], [-4.558, 4.529, -6.959], [-1.519, 1.334, -6.864], [-4.558, 1.34, -6.862], [-3.038, 0.16, -5.036], [-0.001, 0.16, -5.036], [-3.038, 2.77, -4.931], [0.0, 2.77, -4.931], [-1.519, 1.561, -4.864], [-4.557, 1.561, -4.864], [-3.038, 4.38, -4.054], [0.0, 4.38, -4.054], [-1.519, 4.423, -3.02], [-4.557, 4.423, -3.02], [-1.519, 1.426, -2.931], [-4.557, 1.426, -2.931], [0.0, 1.469, -1.897], [-3.038, 1.469, -1.897], [-1.519, 4.288, -1.087], [-4.557, 4.288, -1.087], [0.0, 3.079, -1.02], [-3.038, 3.079, -1.02], [0.0, 5.69, -0.913], [-3.038, 5.69, -0.913], [-1.519, 4.504, 0.913], [-4.557, 4.504, 0.913], [-1.519, 1.308, 1.02], [-4.557, 1.308, 1.02], [0.0, 0.099, 1.087], [-3.038, 0.099, 1.087], [-1.519, 2.918, 1.897], [-4.557, 2.918, 1.897], [0.0, 2.961, 2.931], [-3.038, 2.961, 2.931], [0.0, 5.772, 3.02], [-3.038, 5.772, 3.02], [-4.557, 0.006, 4.054], [-1.519, 0.006, 4.054], [0.0, 2.826, 4.864], [-3.038, 2.826, 4.864], [-4.557, 1.616, 4.931], [-1.519, 1.616, 4.931], [-4.559, 4.226, 5.037], [-1.519, 4.228, 5.039], [0.001, 3.041, 6.87], [-3.042, 3.041, 6.871], [-6.076, 5.656, 6.972], [-3.042, 5.656, 6.978], [-1.52, 4.448, 7.04], [-4.559, 4.445, 7.036], [0.001, 1.454, 7.854], [-3.045, 1.456, 7.857], [-1.521, 1.492, 8.885], [-4.561, 1.498, 8.903], [-1.517, 4.317, 8.971], [-4.562, 4.299, 8.97], [-3.043, 4.342, 10.003], [0.003, 4.34, 10.016], [-1.524, 1.396, 10.813], [-4.561, 1.414, 10.84], [-3.052, 0.141, 10.894], [-2.998, 2.783, 11.024], [0.006, 0.145, 10.904], [-0.046, 2.777, 11.037], [-4.536, 1.593, 12.784], [-1.524, 1.242, 12.746], [-4.574, 4.392, 12.773], [-3.034, 5.748, 13.268], [-3.036, 3.068, 13.114], [-0.038, 5.738, 13.272], [-6.119, 3.065, 13.136], [-1.545, 4.321, 14.613], [-4.583, 1.384, 14.83], [-1.536, 1.38, 14.788], [-4.575, 4.395, 14.857], [-3.031, -0.051, 16.13], [-0.049, 5.756, 16.136], [-3.052, 2.861, 16.047], [-6.106, 2.862, 16.046], [-1.54, 4.295, 17.488], [-4.579, 1.428, 17.469], [-1.543, 1.416, 17.46], [-4.582, 4.296, 17.481], [-3.057, 5.76, 18.847], [-6.103, 5.762, 18.849], [-3.061, 2.856, 18.834], [-6.1, 2.853, 18.834], [-4.583, 4.301, 20.193], [-1.541, 4.301, 20.21], [-4.578, 1.4, 20.193], [-1.546, 1.401, 20.189], [-6.103, 2.843, 21.579], [-3.059, 2.846, 21.578], [-6.097, 5.758, 21.578], [-3.065, 5.754, 21.579], [-1.545, 1.408, 22.946], [-4.579, 1.404, 22.928], [-1.54, 4.292, 22.927], [-4.582, 4.293, 22.923]]}}], "notes_on_the_results": {"notes": ["at electron barriers under 0.31 eV the Fermi level is inside r²SCAN's own conduction band, whose electrons may hold the barrier up", "the search could add or remove atoms at the chemical potentials given, as if from a reservoir, and the interface energy includes what that gained; had the two crystals been their only source, with pure elements left over, the same cells would give 1.83 J/m², or less if those elements reacted in turn", "the learned potential has this contact's own cell up to 18% from r²SCAN's, so its choice of cells is less sure", "the valence edge is the highest level on the k-mesh, without spin–orbit coupling, so the gap and the hole barrier may be a little over this method's converged values", "the learned potential has no spin; in r²SCAN the moments were started parallel, and some may have turned over; no other start was tried, though another order may lie lower, and the real crystal may be antiferromagnetic or nonmagnetic"]}, "run_times": ["structure search with the learned potential PET-MAD, 8 runs (134 to 241 atoms): 524 to 1,285 s each on 16 vCPUs (AMD EPYC).", "r²SCAN relaxation (134 atoms): 908 s on 16 vCPUs (Intel Xeon).", "r²SCAN relaxation of a contact's cell (134 atoms): 419 s on 32 vCPUs (AMD EPYC).", "r²SCAN single point of a contact's cell (134 atoms): 214 s on 60 vCPUs (AMD EPYC).", "r²SCAN single point of the bulk semiconductor in the DFT code (10 atoms): 6 s on 16 vCPUs (AMD EPYC).", "r²SCAN single points of the bulk references in the DFT code, 4 runs (1 to 10 atoms): 5 to 8 s each on 8 vCPUs (AMD EPYC, Intel Xeon).", "r²SCAN relaxation of the bulk contact, strained and unstrained, in the DFT code (1 atoms): 60 s on 4 vCPUs (AMD EPYC)."]}